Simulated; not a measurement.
{"formula": "Sr4Hf3SnO12", "space_group": "P-1", "property": "point defect", "of": {"defect": "O vacancy", "site": ["O", "2i", 0.4323, 0.5134, 0.749]}, "method": {"name": "DD-RSH-CAM supercell at one k-point, with the atoms held where r²SCAN left them after a search in PBEsol, and corrected for its size", "program": "VASP 6.6.1, with our DFT code for the band gap and the permittivities, and pydefect 0.10.1 for the correction", "known_error": "Seven anion vacancies' levels were 0.2 eV from measured ones on average."}, "notes": ["VASP then ran DD-RSH-CAM on three of the defect's structures and on the perfect cell, with the atoms held. Those are the states that were stable in r²SCAN or might become so, and the hybrid hasn't tested any other charge. The valence-band top is the perfect cell's highest level, moved by r²SCAN's step from its k-point to the true top, and the gap of 7.3 eV is DD-RSH-CAM's by our DFT code. These values leave out spin–orbit coupling, which hardly changes the ground state's gap. DD-RSH-CAM's share of exact exchange falls from 100% at short range to 25% at long range, which is the inverse of the crystal's electronic permittivity, and is half way between at 0.3 Å. Where a band edge is made of d levels whose shell isn't full, DD-RSH-CAM's gap can be far too wide: by 1 to 3 eV in the monoxides from MnO to NiO (Liu et al., 2020, J. Phys.: Condens. Matter 32, 015502). In our tests it is 0.7 eV too wide in TiO₂, whose shell is empty, and in LiCoO₂, whose cobalt has no moment, it is 6.5 eV where HSE06 gives 4.2.", "The remaining notes are on the crystal's structure and ground state.", "The gap in r²SCAN is typically 20 to 30% too narrow, by our tests."], "caution": "Some of these results are doubtful; see the notes after them.", "structure": {"cell": {"a": 5.757, "b": 5.779, "c": 8.146, "alpha": 90.03, "beta": 90.02, "gamma": 90.03}, "sites": [["Sr", "2i", 0.0061, 0.5249, 0.2511], ["Sr", "2i", 0.4955, 0.0256, 0.2514], ["Hf", "1a", 0, 0, 0], ["Hf", "1b", 0, 0, 0.5], ["Hf", "1e", 0.5, 0.5, 0], ["Sn", "1h", 0.5, 0.5, 0.5], ["O", "2i", 0.0668, 0.0145, 0.7498], ["O", "2i", 0.215, 0.285, 0.035], ["O", "2i", 0.2227, 0.2787, 0.4638], ["O", "2i", 0.2792, 0.7775, 0.4647], ["O", "2i", 0.2851, 0.7848, 0.0346], ["O", "2i", 0.4323, 0.5134, 0.749]], "relaxed_in": "r²SCAN", "starting_structure": "a guess, made by putting other elements into another crystal's structure, and relaxing or resizing it with learned potentials"}, "values": {"host_band_gap_eV": 7.27, "stable_charges": [2, 1, 0], "further_charges_may_be_stable": true, "transition_levels": [{"charges": "+2/+1", "above_valence_band_eV": 3.89, "below_conduction_band_eV": 3.38}, {"charges": "+1/0", "above_valence_band_eV": 3.94, "below_conduction_band_eV": 3.33}]}, "ground_state": {"method": "r²SCAN", "program": "our DFT code", "energy_above_hull_meV_per_atom": 0, "magnetic_order": "none"}, "notes_on_the_results": {"notes": ["Charges from +2 to 0 were calculated, in a supercell of 80 atoms whose images lie 11.5 Å apart. There, at one mean-value k-point, away from Γ, VASP relaxed eight defect structures with PBEsol, and then, with r²SCAN, the best at each charge that the defect held. A relaxation stops, often at its first step in the second functional, once it is predicted to gain under 4 meV more in the first or 8 meV in the second, and that gain is counted. One that runs out of steps may have up to 50 meV left. The size correction (after Kumagai and Oba) uses a static permittivity of 23 to 28 by axis. Of three sites it is on the one that is lowest at a charge of +2, by 0.09 and 0.09 eV in PBEsol. Its other charges were started only there, and on another site its levels may differ. Of the six sites that O has, only three were calculated.", "As the Fermi level rises through the gap, the defect's charge goes from +2 to +1, then 0. (+2/+1) lies 3.89 eV above the valence-band top and 3.38 eV below the conduction-band bottom. (+1/0) lies 3.94 eV above the valence-band top and 3.33 eV below the conduction-band bottom. No negative state was found to be stable in the gap.", "Counting from the valence-band top, the study from r²SCAN's energies, in HSE06's gap of 5.9 eV, has (+2/+1) at 2.92 eV; (+1/0) at 2.98 eV. That puts (+2/+1) 3.01 eV and (+1/0) 2.95 eV below HSE06's conduction-band bottom.", "At a charge of +2, its nearest Sn (at first 2.07 Å away) moves about 0.2 Å outwards, and its nearest Hf (at first 2.08 Å away) moves about 0.25 Å outwards. At a charge of +1, with one unpaired electron and 32% of the atoms' spin on one Sn, its nearest Sn (at first 2.07 Å away) moves by under 0.05 Å on average, and its nearest Hf (at first 2.08 Å away) moves about 0.15 Å outwards. At a charge of 0, its nearest Sn (at first 2.07 Å away) moves about 0.25 Å inwards, and its nearest Hf (at first 2.08 Å away) moves about 0.1 Å outwards.", "No run was made at a negative charge, since the search stops where PBEsol shows no level of the defect's own for more electrons, so such a state isn't ruled out.", "The charge +1 is stable by only 0.02 eV, which is within this method's error, so it may not be stable at all."]}, "run_times": {"this_property": ["Our DFT code, r²SCAN DFPT permittivity and Born charges with their ground state (20 atoms, 36 k-points, further k-points of its own for the field's response): 21 s on 16 vCPUs (AMD EPYC).", "Our DFT code, RPA@r²SCAN dielectric matrix at one q-point with its ground state (20 atoms, 2 k-points, 1,131 empty bands, 150 eV screening cutoff): 25 s on 16 vCPUs (AMD EPYC).", "Our DFT code, DD-RSH-CAM single point (20 atoms, 24 k-points): 3.4 min on 16 vCPUs (Intel Xeon).", "Our DFT code, DD-RSH-CAM's screened stand-in single point with band energies (20 atoms, 24 k-points, bands at 2 k-points): 3.5 min on 16 vCPUs (Intel Xeon).", "Our DFT code, r²SCAN single point (20 atoms, 36 k-points): 15 s on 4 vCPUs (Intel Xeon).", "Our DFT code, HSE06 single point with band energies (20 atoms, 24 k-points, bands at 2 k-points): 1.9 min on 16 vCPUs (AMD EPYC).", "Our DFT code, r²SCAN single point with band energies (20 atoms, 64 k-points, bands at 4 k-points): 11 s on 16 vCPUs (AMD EPYC).", "Our DFT code, r²SCAN DFPT Γ-point phonons, permittivity and Born charges with their ground state (20 atoms, 36 k-points, further k-points of its own for the field's response): 65 s on 16 vCPUs (AMD EPYC).", "pydefect, finite-size charge corrections, 10 runs: 1 to 3 s each on 4 vCPUs (AMD EPYC), summing to 22 s.", "Its runs, timed or not, include those on the perfect crystal, and the semilocal search for the defect's structures."]}}